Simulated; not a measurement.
{"formula": "ScTi2TaC4", "space_group": "I4/mmm", "property": "band gap", "method": {"name": "HSE06, without phonons or spin–orbit coupling, but for the values that name the coupling", "program": "dft", "known_error": "In our tests HSE06 closed several narrow gaps, of up to 0.3 eV, and an optical one of 0.75 eV. A zero can also be false where the real crystal has a lower symmetry."}, "structure": {"cell": {"a": 4.43, "c": 8.893}, "sites": [["Sc", "2a", 0, 0, 0], ["Ti", "4d", 0, 0.5, 0.25], ["Ta", "2b", 0, 0, 0.5], ["C", "4c", 0, 0.5, 0], ["C", "4e", 0, 0, 0.2555]], "relaxed_in": "r²SCAN", "starting_structure": "a calculated one from the Alexandria database"}, "values": {"band_gap_eV": 0.0, "band_gap_with_spin_orbit_eV": 0.0}, "ground_state": {"method": "r²SCAN", "program": "dft", "energy_above_hull_meV_per_atom": 41, "band_gap_eV": 0.0, "band_gap_with_spin_orbit_eV": 0.0, "magnetic_order": "none"}, "notes_on_the_results": {"notes": ["When HSE06 is made self-consistent with spin–orbit coupling, there is still no gap."]}, "run_times": {"this_property": ["HSE06 single point with band energies (8 atoms, 6×6×6 k-mesh, bands at 4 k-points): 17 s on 16 vCPUs (AMD EPYC).", "r²SCAN+SOC single point with band energies (8 atoms, 400 k-points, with a search for the band edges over many further k-points): 12 s on 16 vCPUs (AMD EPYC).", "HSE06+SOC single point with band energies (8 atoms, 6×6×6 k-mesh, bands at 1 k-point): 88 s on 16 vCPUs (AMD EPYC).", "Together these used 31 vCPU-minutes."]}}